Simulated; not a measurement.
{"formula": "SnMoO2", "space_group": "P2/c", "property": "lattice thermal conductivity", "of": {"temperature_K": 600}, "method": {"name": "the phonons' Boltzmann equation with three-phonon, four-phonon and isotope scattering but none by electrons or spins, and wave-like tunnelling between branches, on forces from r²SCAN+U+rVV10", "program": "Our DFT code, phono3py 4.13 and FourPhonon 1.3, with our own scripts for the force constants", "known_error": "In our test on six metals, against the lattice's part in published calculations that have the electrons' scattering, three came within 15% and three were about 2 to 4 times too high, and four carbides and nitrides that we checked for their high values were 4 to 9 times too high."}, "notes": ["The crystal is taken as perfectly ordered, and any mixing of its elements on one kind of site, as in a solid solution, would usually lower the conductivity, and greatly if their masses differ widely.", "The conductivity is a mean over directions, for the perfect lattice as it is at 0 K, whether or not that survives to this temperature.", "The force constants were fitted to the forces in 86 randomly displaced supercells, without the long-range forces of Born charges, which need a gap.", "The forces are those of the antiferromagnetic state that was calculated, at 0 K. Heat that the spins carry is left out, and so is their scattering of phonons. That scattering would lower the lattice's part, above all where the spins are disordered.", "The strongest bonds set the cubic forces' share, which says little of a loosely held atom.", "The carriers' medians are weighted by the heat that each mode carries, and that of the free path needn't be the product of the other two. These medians follow whichever modes still carry the heat, so more scattering can raise them.", "Branches are counted from the lowest at each wavevector.", "The phonons' mesh has 1,377 wavevectors, and a listed mode's share of the heat is that of all its equivalent wavevectors together. The modes nearest Γ also stand for the longer waves that the mesh misses, so their shares, and those of the lowest frequencies, depend on the mesh. The four-phonon rates are sampled at random, so the lifetime and share of a mode that is scattered mostly that way can be far off.", "Tunnelling between branches is in the conductivity, and is left out of the shares of the heat and of the medians.", "The grains' walls are taken to scatter every phonon. The values by axis within one grain have the bulk crystal's tunnelling.", "The heat capacity and the diffusivity too are the vibrations' alone.", "The supercells' electrons are smeared by 0.2 eV, which weakens any anomaly that comes from the Fermi surface.", "Wavevectors q are in the reciprocal axes of the conventional cell.", "The values leave out spin–orbit coupling.", "The remaining notes are on the crystal's structure and ground state.", "In r²SCAN+U, our DFT code puts Mo₂O₃, of which our lists have no measured sample, 0.2 eV per Mo below a mixture of Mo and MoO₂, with the metal at its fitted energy. VASP, whose U acts on other orbitals, puts it 0.1 eV above. So the energy of a reaction in which trivalent Mo changes its valence is unsure by a few tenths of an eV per Mo, which can bear on the energy above the hull.", "r²SCAN+U+rVV10 can choose the wrong magnetic order, or give one to a crystal that really has none."], "caution": "Some of these results are doubtful; see the notes after them.", "structure": {"cell": {"a": 6.972, "b": 3.18, "c": 5.63, "beta": 106.07}, "sites": [["Sn", "2e", 0, 0.2299, 0.25], ["Mo", "2f", 0.5, 0.7373, 0.25], ["O", "4g", 0.3407, 0.2366, 0.3658]], "relaxed_in": "r²SCAN+U+rVV10 (U = 2.7 eV on Mo)", "starting_structure": "a calculated one from the Alexandria database"}, "values": {"conductivity_W_per_m_K": 3.2, "conductivity_by_axis_W_per_m_K": {"a": 2.4, "b": 3.5, "c": 3.8}, "principal_conductivities_W_per_m_K": [2.3, 3.5, 3.8], "isotopically_pure_conductivity_W_per_m_K": 3.2, "conductivity_in_100_nm_grains_W_per_m_K": 2.8, "conductivity_by_axis_within_one_100_nm_grain_W_per_m_K": {"a": 1.9, "b": 3.1, "c": 3.4}, "frequency_below_which_heat_is_carried_in_100_nm_grains_cm-1": {"50%": 92, "90%": 248}, "percent_of_heat_by_the_lowest_three_branches_in_100_nm_grains": 37, "lattice_thermal_diffusivity_mm2_per_s": 1.2, "isochoric_heat_capacity_MJ_per_m3_K": 2.62, "heat_carriers": {"median_free_path_nm": 5.9, "median_speed_km_per_s": 2.4, "median_lifetime_ps": 2.1, "percent_of_heat_capacity_that_carries_half_the_heat": 3.9}, "frequency_below_which_heat_is_carried_cm-1": {"50%": 79, "90%": 238}, "percent_of_heat_by_frequency_cm-1": {"0 to 50": 29, "50 to 100": 32, "100 to 150": 14, "150 to 200": 10, "200 to 250": 7, "250 to 300": 1, "300 to 350": 0, "350 to 400": 2, "400 to 450": 3, "over 450": 2}, "percent_of_heat_by_branch": {"1": 14, "2": 20, "3": 11, "4": 6, "5": 7, "6": 6, "7 to 24": 36}, "modes_that_carry_the_most_heat": [{"branch": 1, "at": "q = (1/9, 0, 0)", "equivalent_wavevectors": 2, "frequency_cm-1": 11, "speed_km_per_s": 2.1, "lifetime_ps": 320, "percent_of_heat": 3.7}, {"branch": 2, "at": "q = (0, 1/17, 1/9)", "equivalent_wavevectors": 4, "frequency_cm-1": 23, "speed_km_per_s": 2.7, "lifetime_ps": 31, "percent_of_heat": 1.3}, {"branch": 2, "at": "q = (0, 0, 1/9)", "equivalent_wavevectors": 2, "frequency_cm-1": 17, "speed_km_per_s": 3.2, "lifetime_ps": 32, "percent_of_heat": 1.1}, {"branch": 2, "at": "q = (1/9, 0, 0)", "equivalent_wavevectors": 2, "frequency_cm-1": 12, "speed_km_per_s": 2.1, "lifetime_ps": 87, "percent_of_heat": 1.1}, {"branch": 1, "at": "q = (1/9, 1/17, 0)", "equivalent_wavevectors": 4, "frequency_cm-1": 18, "speed_km_per_s": 2.3, "lifetime_ps": 38, "percent_of_heat": 1.0}, {"branch": 1, "at": "q = (0, 1/17, 0)", "equivalent_wavevectors": 2, "frequency_cm-1": 11, "speed_km_per_s": 1.8, "lifetime_ps": 92, "percent_of_heat": 1.0}, {"branch": 2, "at": "q = (1/9, 1/17, 0)", "equivalent_wavevectors": 4, "frequency_cm-1": 24, "speed_km_per_s": 2.9, "lifetime_ps": 22, "percent_of_heat": 1.0}, {"branch": 1, "at": "q = (0, 0, 1/9)", "equivalent_wavevectors": 2, "frequency_cm-1": 16, "speed_km_per_s": 2.4, "lifetime_ps": 52, "percent_of_heat": 1.0}], "heat_capacity_weighted_anharmonic_linewidth_percent_of_frequency": 4.3, "cubic_forces_at_classical_thermal_displacements_percent_of_harmonic": 25, "four_phonon_percent_of_heat_carrying_phonons_scattering": 26, "tunnelling_percent_of_conductivity": 8}, "ground_state": {"method": "r²SCAN+U+rVV10", "program": "our DFT code", "energy_above_hull_meV_per_atom": 67, "magnetic_order": "antiferromagnetic"}, "notes_on_the_results": {"notes": ["The direction of the lowest principal value lies 4° from the normal to b and c.", "In r²SCAN+U+rVV10 the crystal has no gap, or one of under 0.1 eV. Heat that electrons carry, which is most of a good metal's, is left out, and so is their scattering of phonons. In our test, InAs, InSb and black phosphorus, whose calculated gaps are under 0.1 eV, came within 13% of their measured conductivities. Cu, TiC and θ-TaN came within 15% of the lattice's part in published calculations that have that scattering, but W was 4 times as high. Al was about 2 to 3.5 times as high as published even without it. TiN, HfN, TaC and NbC, which were checked for their high values, were 4 to 9 times as high as published lattice parts.", "The conductivity would be 46% higher without four-phonon scattering, and 2% lower in the relaxation-time approximation.", "Our own correction for the longest sound waves, which phono3py's mesh samples poorly, gives 6% of the conductivity.", "Tunnelling isn't calculated again for the mean values without four-phonon scattering, with one isotope of each element and in grains, but is held at 0.26 W/(m K).", "By the fitted force constants, the lowest optical mode at Γ is 39 cm⁻¹, moving the atoms mostly along b, with 100% of its kinetic energy on Sn; and the lowest mode of the waves that double the cell, at q = (1/2, 0, 1/2), is 30 cm⁻¹, moving the atoms mostly along b, with 100% of its kinetic energy on Sn. Under 40 cm⁻¹ the fit can be off by tens of cm⁻¹, and can hide a weak instability.", "At 600 K its phonons are strongly damped. Heat then also shifts their frequencies, which is left out, and can change the value by a third or more.", "A separate calculation of its harmonic spectrum, by frozen waves, found no imaginary mode at its own wavevectors.", "The remaining notes are on the crystal's structure and ground state.", "The crystal's relaxation began in space group P3m1 with 4 atoms in the primitive cell, and didn't keep that symmetry.", "The crystal comes out as a metal with its U, which suits insulators: a U favours moments, and an order of charges or orbitals that would open a gap can be missed.", "A U works against bonds between atoms of Mo or W, and favours moments in their place: in our tests with r²SCAN, it removed the pairs of MoO₂'s measured structure, and took the real La₂Mo₂O₇ from 9 to 67 meV per atom above the hull. Here such atoms have moments and lie near enough to bond, so those moments, the structure and any gap may be false, and the crystal may seem more stable than it is."]}, "run_times": {"this_property": ["Drawing of randomly displaced supercells: 2 s on 4 vCPUs (AMD EPYC).", "Our DFT code, r²SCAN+U+rVV10 single point, 90 runs (spin-polarised): from 55 s (48 atoms, 24 k-points) to 8.0 min (80 atoms, 60 k-points) on 16 vCPUs, summing to 6.5 h.", "phono3py and FourPhonon, phonon Boltzmann transport with three-phonon scattering and randomly sampled four-phonon processes, after a fit of force constants to given forces (8 atoms, 1,377 three-phonon q-points): 7.0 min on 16 vCPUs (Intel Xeon).", "Together these used 106 vCPU-hours."]}}